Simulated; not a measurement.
{"formula": "SrPtGe", "space_group": "P2_13", "property": "relaxed structure and formation energy", "method": {"name": "r²SCAN", "program": "our DFT code", "known_error": "On alloys and other crystals with few anions or none in our tests, it missed measured formation enthalpies by 0.05 eV per atom and volumes by 1.5% on average."}, "notes": ["A learned potential took the relaxation's first steps, and DFT finished it. No distortion of lower symmetry was looked for, except any that an order of spins or orbitals brings, so the crystal may be unstable against one.", "The values with spin–orbit coupling rest on a further run, with no atom moved. All the others leave it out. In our tests on six compounds, our DFT code and VASP differed by 0.01 eV per atom on average in the coupling's effect on the formation energy.", "The hull is built from a list of measured and predicted phases of these elements, in the same method. Most of those were relaxed by a learned potential and then loosely by DFT, which in a few left the potential's cell as it was.", "In our tests the cohesive energies of 22 transition metals missed by 0.4 eV per atom on average, and a compound carries its elements' errors in proportion.", "The states at the Fermi level are averaged over about 0.1 eV.", "The formation energy is relative to fcc Sr (ferromagnetic in r²SCAN, unlike the real metal; the moments lower it by about 8 meV per atom), fcc Pt and diamond Ge."], "structure": {"cell": {"a": 6.626}, "sites": [["Sr", "4a", 0.1178, 0.1178, 0.1178], ["Pt", "4a", 0.8338, 0.8338, 0.8338], ["Ge", "4a", 0.4158, 0.4158, 0.4158]], "relaxed_in": "r²SCAN", "before_relaxation": {"source": "a calculated one from the Materials Project", "space_group": "P2_13", "cell": {"a": 6.631}, "sites": [["Sr", "4a", 0.1169, 0.1169, 0.1169], ["Pt", "4a", 0.8338, 0.8338, 0.8338], ["Ge", "4a", 0.4146, 0.4146, 0.4146]]}}, "values": {"formation_energy_eV_per_atom": -0.997, "energy_above_hull_meV_per_atom": 0, "cohesive_energy_eV_per_atom": 4.78, "band_gap_eV": 0.0, "states_at_fermi_level_per_eV_per_atom": 0.18, "unenhanced_sommerfeld_coefficient_mJ_per_K2_per_mol_of_atoms": 0.43, "density_g_per_cm3": 8.11, "volume_Å3_per_atom": 24.24, "magnetic_order": "none", "formation_energy_with_spin_orbit_eV_per_atom": -0.977, "band_gap_with_spin_orbit_eV": 0.0, "states_at_fermi_level_with_spin_orbit_per_eV_per_atom": 0.18, "dimensions_of_bonding": 3, "is_polar": false, "nearest_neighbours_Å": {"Pt–Ge": 2.4, "Sr–Pt": 3.26}, "neighbours": {"Sr": "4 Pt (1 at 3.26 and 3 at 3.33 Å), 7 Ge (3 at 3.37, 1 at 3.42 and 3 at 3.79 Å) and 6 Sr at 4.06 Å [3 more Pt at 3.92 Å]", "Pt": "3 Ge at 2.40 Å and 4 Sr (1 at 3.26 and 3 at 3.33 Å)", "Ge": "3 Pt at 2.40 Å and 4 Sr (3 at 3.37 and 1 at 3.42 Å) [3 more Sr at 3.79 Å]"}, "lowest_mixture_of_other_formulas": [{"formula": "Sr3Pt4Ge4", "space_group": "Immm", "share_of_atoms": 0.367, "formation_energy_eV_per_atom": -0.895, "structure_is_from": "OQMD"}, {"formula": "Sr2Pt2Ge", "space_group": "Fdd2", "share_of_atoms": 0.333, "formation_energy_eV_per_atom": -0.941, "structure_is_by_analogy": true}, {"formula": "Sr3Pt2Ge4", "space_group": "C2/m", "share_of_atoms": 0.3, "formation_energy_eV_per_atom": -0.866, "structure_is_from": "Alexandria"}], "energy_above_that_mixture_meV_per_atom": -95}, "notes_on_the_results": {"notes": ["Learned potentials relaxed some other structures of this formula and put them higher, and DFT didn't calculate them. The nearest is in space group Pnma, and is estimated to lie about 85 meV per atom higher.", "The relaxed crystal is itself among the listed phases, one from the Materials Project, and the Materials Project or the COD lists a sample in its space group.", "No lower state came from starting with parallel spins.", "Its electrons could fill whole bands, but these overlap the next by at least 1.12 eV."]}, "run_times": {"relaxation_and_ground_state": ["Our DFT code, r²SCAN single point, 5 runs (12 atoms): from 8 s (108 k-points, light settings) to 36 s (108 k-points, spin-polarised, light settings) on 4 vCPUs (AMD EPYC), summing to 1.8 min.", "Our DFT code, r²SCAN relaxation (12 atoms, 128 k-points, 4 steps): 24 s on 16 vCPUs (Intel Xeon).", "Our DFT code, r²SCAN single point with band energies (12 atoms, 250 k-points, bands at 58 k-points): 27 s on 16 vCPUs (AMD EPYC).", "Our DFT code, r²SCAN single point with density of states (12 atoms, 54 k-points, 432-point k-mesh for the density of states): 19 s on 4 vCPUs (AMD EPYC).", "Our DFT code, r²SCAN+SOC single point with density of states (12 atoms, 54 k-points, 432-point k-mesh for the density of states): 1.7 min on 16 vCPUs (AMD EPYC).", "Together these used 50 vCPU-minutes."]}}